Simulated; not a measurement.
{"formula": "BiFeO3", "space_group": "R3m", "property": "magnetic ground state among collinear orders", "method": {"name": "r²SCAN+U (U = 2.5 eV on Fe)", "program": "dft", "known_error": "On oxides and halides with a U in our tests, it told rightly whether a magnet has a net moment or is an antiferromagnet in 158 of 184, missed measured ordered moments by 0.3 μB on average, and gave an order to 10 of 11 that really have none."}, "notes": ["The moments are spins alone, and a site's is that within a sphere whose radius is about 0.4 of its atom's shortest bond.", "The values with spin–orbit coupling rest on a further run, with no atom moved and the spins started along c. All the others leave it out.", "A real form can lie above another if it is made at high pressure or temperature. DFT can also misrank two forms, as r²SCAN puts rutile above anatase, and hcp Co above bcc.", "In our tests on oxides, the gap in r²SCAN with a U missed measured ones by 0.5 eV on average, and was about as often too wide as too narrow."], "caution": "Some of these results are doubtful; see the notes after them.", "values": {"magnetic_order": "antiferromagnetic", "kind_of_order_is_decided_in_this_method": true, "net_moment_μB_per_formula_unit": 0.0, "site_moments_μB": {"Fe": [3.88, -3.88], "O": [0.07, -0.07]}, "with_spin_orbit": {"sizes_of_spin_moments_μB": {"Fe": 3.88}}, "without_it_on_the_same_k_points": {"sizes_of_spin_moments_μB": {"Fe": 3.88}}, "list_of_orders": [{"order": "the ground state's order (spins opposed in all of the Fe–Fe pairs at 4.05 Å)", "energy_meV_per_magnetic_atom": -217}, {"order": "spins opposed in 2/3 of the Fe–Fe pairs at 4.05 Å", "energy_meV_per_magnetic_atom": -158}, {"order": "spins opposed in half of the Fe–Fe pairs at 4.05 Å", "energy_meV_per_magnetic_atom": -115}, {"order": "spins opposed in 1/3 of the Fe–Fe pairs at 4.05 Å", "energy_meV_per_magnetic_atom": -85}, {"order": "parallel spins", "energy_meV_per_magnetic_atom": 0}]}, "measured": ["Measured on BiFeO3 (perovskite): saturation moment per atom 0.01 μB (in a saturating field, 5 K, weak ferromagnetism of canted antiferromagnet, epitaxial film, SQUID magnetometry)."], "structure": {"cell": {"a": 5.626, "c": 7.113}, "sites": [["Bi", "3a", 0, 0, 0], ["Fe", "3a", 0, 0, 0.4245], ["O", "9b", 0.1575, 0.8425, 0.2181]], "relaxed_in": "r²SCAN+U (U = 2.5 eV on Fe)", "starting_structure": "a calculated one from the Materials Project"}, "ground_state": {"method": "r²SCAN+U", "program": "dft", "energy_above_hull_meV_per_atom": 23}, "notes_on_the_results": {"notes": ["By their coarse meshes of k-points, the list's energies can be several meV off.", "Another structure of this formula, a measured one (COD 2102909) in space group R3c, lies 20 meV per atom below the crystal.", "Spins are opposed in all of the Fe–Fe pairs at 4.02 Å and in none at 5.63 Å. The spins form alternating (001) layers, 2.4 Å apart. The pairs that O bridges at over 140° are Fe–O–Fe at 4.02 Å (164°), all opposed.", "This is the lowest state found from six collinear starts. The list's distances and energies, per Fe, are from rougher runs with fewer k-points, on the structure relaxed from parallel spins. With the two compared states relaxed and with the full k-points, this state lies 228 meV per Fe below parallel spins. The list leaves out the state without moments, which lies at +2721."]}}